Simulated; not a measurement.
{"formula": "KCu(SO4)2", "space_group": "C2/m", "property": "spin–orbit splittings at the band edges", "method": {"name": "r²SCAN with spin–orbit coupling", "program": "dft", "known_error": "In our tests on 11 semiconductors with no atom heavier than tellurium, r²SCAN's split-off energies were typically 5% under the measured ones (in Carrier and Wei, arXiv:cond-mat/0403409), while its gaps are usually too narrow, and its spin splittings have had only one test against measurement (Sakano et al., arXiv:1205.3005)."}, "notes": ["The bands, and so the gap, were made self-consistent with spin–orbit coupling, with no atom moved.", "The crystal has an inversion, which with time reversal keeps every level twofold, so no band's spins are split.", "Coordinates of k are in the reciprocal axes of the conventional cell.", "The remaining notes are on the crystal's structure and ground state.", "In our tests on oxides and fluorides of Cu or Ag that is beyond divalent, the gap in r²SCAN was typically 45 to 65% narrower than HSE06's, which may itself be too wide."], "caution": "The crystal's structure or ground state is in some doubt; see the notes after the results.", "structure": {"cell": {"a": 10.653, "b": 4.93, "c": 7.125, "beta": 120.16}, "sites": [["K", "2a", 0, 0, 0], ["Cu", "2d", 0, 0.5, 0.5], ["S", "4i", 0.192, 0, 0.6566], ["O", "4i", 0.1652, 0, 0.438], ["O", "4i", 0.3421, 0, 0.8289], ["O", "8j", 0.1215, 0.2455, 0.6992]], "relaxed_in": "r²SCAN", "starting_structure": "a calculated one, made by putting other elements into a structure from the Materials Project or the Crystallography Open Database and relaxing it with the learned potential PET-OMat"}, "values": {"r²SCAN_gap_without_the_coupling_eV": 0.69, "r²SCAN_gap_with_the_coupling_eV": 0.7, "valence_top_at": "zone-boundary point k = (1, 0, 0)", "conduction_bottom_at": "near k = (0, 0.49, 0.12)", "valence_spin_splitting_meV": 0, "valence_spin_splitting_coefficient_α_eV_Å": 0, "conduction_spin_splitting_meV": 0, "conduction_spin_splitting_coefficient_α_eV_Å": 0}, "ground_state": {"method": "r²SCAN", "program": "dft", "energy_above_hull_meV_per_atom": 46, "magnetic_order": "none"}, "notes_on_the_results": {"notes": ["Without the coupling, neither edge is a threefold level that lies clear of the other bands, so no split-off energy is given.", "The remaining notes are on the crystal's structure and ground state.", "Another structure of this formula, one from OQMD in space group P-1, lies 10 meV per atom below the crystal."]}, "run_times": {"this_property": ["r²SCAN+SOC single point with band energies (12 atoms, 108 k-points, with a search for the band edges over many further k-points): 12 s on 16 vCPUs (Intel Xeon)."]}}